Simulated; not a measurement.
{"formula": "Ta2VO6", "space_group": "P4_2/mnm", "property": "surface energy and band edges", "of": {"face": "(1 0 0)", "termination": "2 O, with O at 0.09 Å beneath it as cut"}, "method": {"name": "r²SCAN+U (U = 1 eV on V) on a slab", "program": "dft", "known_error": "Magnets with a gap are untested, and on ten faces of other crystals ionisation energies were on average 0.8 eV too low in r²SCAN and 0.4 eV off in HSE06, and up to 1.7 and 1.1 too low. No slab in those tests had a U."}, "notes": ["The slab was started in the crystal's magnetic order, and no other was tried at the face.", "The band edges are the crystal's own, and leave out the face's states in the gap.", "The moments are sizes, for each element's outermost atoms, however deep those lie. Each is within a sphere whose radius is about 0.4 of its atom's shortest bond, so a change in that bond at the face changes the value by that alone.", "The cut breaks 9.1 Ta–O (2.00 Å) and 4.6 V–O (2.12 Å) bonds per nm², for the two new faces together.", "With a U, the d or f electrons at a face may have several states, and no other was sought.", "The slab is bare and stoichiometric. A learned potential (PET-OMat) chose its cut and starting positions, from which r²SCAN+U relaxed it, with its middle held. A reconstruction may have been missed.", "The values leave out spin–orbit coupling.", "The remaining notes are on the crystal's structure and ground state.", "In our tests on oxides, the gap in r²SCAN with a U missed measured ones by 0.5 eV on average, and was about as often too wide as too narrow.", "r²SCAN+U can choose the wrong magnetic order, or give one to a crystal that really has none."], "caution": "The crystal's structure or ground state is in some doubt; see the notes after the results.", "structure": {"cell": {"a": 4.778, "c": 9.149}, "sites": [["Ta", "4e", 0, 0, 0.3306], ["V", "2a", 0, 0, 0], ["O", "4f", 0.313, 0.313, 0], ["O", "8j", 0.2951, 0.2951, 0.3233]], "relaxed_in": "r²SCAN+U (U = 1 eV on V)", "starting_structure": "a measured one from the Crystallography Open Database", "slab": {"atoms": 108, "thickness_A": 28.7, "surface_cell": {"a": 4.78, "b": 9.15, "gamma": 90.0}}}, "values": {"surface_energy_J_per_m2": 1.38, "ionisation_energy_eV": 5.89, "electron_affinity_eV": 5.04, "gap_at_face_eV": 0.64, "filled_surface_states_above_valence_top_eV": 0.21, "tensile_surface_stress_averaged_over_directions_N_per_m": -0.2, "outer_atoms_move_out_from_slab_middle_A": {"O": 0.13}, "moment_within_spheres_of_topmost_atoms_μB": {"V": 2.18}, "their_moment_within_spheres_in_the_crystal_μB": {"V": 2.15}}, "ground_state": {"method": "r²SCAN+U", "program": "dft", "energy_above_hull_meV_per_atom": 0, "magnetic_order": "antiferromagnetic"}, "notes_on_the_results": {"notes": ["A calculation of the band edges in HSE06 failed.", "The remaining notes are on the crystal's structure and ground state.", "Its volume ends 5% larger than in the measured structure from which it began, which is beyond the usual error.", "The lowest calculated mixture of competing phases rests on the fitted energy of V, with which that metal's compounds are usually off by 0.1 eV for each of its atoms, and seldom by over 0.3. Alloys and other metal-rich compounds of V are left out in r²SCAN+U, and one of them might lower the mixture."]}, "run_times": {"this_property": ["The learned potential PET-OMat, first guess at the structure, which DFT may not use (36 atoms): 10 s on 4 vCPUs (Intel Xeon).", "The learned potential PET-OMat, screening and relaxations of candidate slabs, 4 runs: from 76 s (at most 96 atoms, 1 face) to 15 min (at most 200 atoms, 9 faces) on 16 vCPUs (AMD EPYC), summing to 20 min.", "r²SCAN+U relaxation in a fixed cell, 3 runs (spin-polarised, cell with vacuum): from 23 min (108 atoms, 15 k-points, 5 steps) to 56 min (144 atoms, 6 k-points, 9 steps) on 32 vCPUs, summing to 2.2 h.", "r²SCAN+U relaxation in a fixed cell, 3 runs (15 k-points, spin-polarised, cell with vacuum): from 8.7 min (72 atoms, 6 steps) to 59 min (72 atoms, 8 steps) on 16 vCPUs, summing to 96 min.", "r²SCAN+U single point, 5 runs (spin-polarised, cell with vacuum): from 7.0 min (144 atoms, 4 k-points) to 36 min (216 atoms, 12 k-points) on 32 vCPUs, summing to 83 min.", "r²SCAN+U single point, 7 runs (spin-polarised): from 71 s (36 atoms, 72 k-points) to 13 min (72 atoms, 24 k-points, cell with vacuum) on 16 vCPUs, summing to 31 min.", "r²SCAN+U single point with band energies, out of memory (216 atoms, 12 k-points, bands at 12 k-points, spin-polarised, cell with vacuum): 28 min on 32 vCPUs (Intel Xeon).", "HSE06 single point with band energies (36 atoms, 45 k-points, bands at 2 k-points, spin-polarised): 5.2 min on 32 vCPUs (AMD EPYC).", "r²SCAN+U single point with band energies, 2 runs (36 atoms, bands at 1 k-point, spin-polarised): 17 s (45 k-points) and 41 s (54 k-points) on 16 vCPUs.", "r²SCAN+U single point with band energies, 2 runs (108 atoms, spin-polarised, cell with vacuum): 13 min (18 k-points, bands at 22 k-points) and 13 min (24 k-points, bands at 18 k-points) on 32 vCPUs (AMD EPYC).", "HSE06 single point, out of memory (144 atoms, 4 k-points, spin-polarised, cell with vacuum): 72 s on 16 vCPUs (AMD EPYC).", "HSE06 single point, unfinished, 2 runs (72 atoms, 8 k-points, spin-polarised, cell with vacuum): 7.5 h each on 16 vCPUs (AMD EPYC).", "Together these used 425 vCPU-hours.", "These runs were for 3 cuts of its faces together."]}}